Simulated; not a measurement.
{"formula": "NdCrO4", "space_group": "I4_1/amd", "property": "magnetic ground state among collinear orders", "method": {"name": "r²SCAN+U (U = 1 eV on Cr)", "program": "our DFT code", "known_error": "On oxides and halides with a U in our tests, it told rightly whether a magnet has a net moment or is an antiferromagnet in 158 of 184, missed measured ordered moments by 0.3 μB on average, and gave an order to 10 of 11 that really have none. Its competing phases and elements may have used one too. Put on one zero, their energies agreed within 0.13 meV per atom in nine of ten, but about one magnetic run in fifty ended in another state."}, "notes": ["The moments are spins alone, and a site's is that within a sphere whose radius is about 0.4 of its atom's shortest bond.", "Nd is calculated as trivalent, with its 4f electrons held in the core, so their moment and levels are left out. Its PAW file is pslibrary's, regenerated with an added f projector that was set by agreement with VASP."], "caution": "Some of these results are doubtful; see the notes after them.", "structure": {"origin_choice": 2, "cell": {"a": 7.327, "c": 6.408}, "sites": [["Nd", "4a", 0, 0.75, 0.125], ["Cr", "4b", 0, 0.25, 0.375], ["O", "16h", 0, 0.073, 0.2041]], "relaxed_in": "r²SCAN+U (U = 1 eV on Cr)", "starting_structure": "a measured one from the Crystallography Open Database"}, "values": {"magnetic_order_without_4f_moments": "antiferromagnetic", "kind_of_order_is_decided_in_this_method": true, "net_moment_without_4f_moments_μB_per_formula_unit": 0.0, "site_moments_without_4f_moments_μB": {"Cr": [0.75, -0.75]}, "list_of_orders": [{"order": "the ground state's order (spins opposed in all of the Cr–Cr pairs at 4.00 Å, all at 6.04 Å and none at 6.09 Å)", "energy_meV_per_magnetic_atom": -10.4}, {"order": "spins opposed in 3/4 of the Cr–Cr pairs at 4.00 Å, 1/4 at 6.04 Å and half at 6.09 Å", "energy_meV_per_magnetic_atom": -7.1}, {"order": "spins opposed in half of the Cr–Cr pairs at 4.00 Å, half at 6.04 Å and all at 6.09 Å", "energy_meV_per_magnetic_atom": -6.0}, {"order": "spins opposed in half of the Cr–Cr pairs at 4.00 Å, half at 6.04 Å and half at 6.09 Å", "energy_meV_per_magnetic_atom": -5.9}, {"order": "parallel spins", "energy_meV_per_magnetic_atom": 0}]}, "measured": ["The measured magnetic order of its Nd atoms is antiferromagnetic, with both Nd and Cr moments ordered, at 2 K, by neutron diffraction, on a powder (Sáez-Puche et al., Journal of Solid State Chemistry, 2003). The calculation holds the 4f electrons of Nd in the core, and so leaves out their moments.", "The measured ordered moment of its Cr atoms is 0.66 μB, at 2 K, by neutron diffraction, on a powder (Sáez-Puche et al., Journal of Solid State Chemistry, 2003).", "The measured ordered moment of its Nd atoms is 0.62 μB, at 2 K, by neutron diffraction, on a powder (Sáez-Puche et al., Journal of Solid State Chemistry, 2003). The calculation holds the 4f electrons of Nd in the core, and so leaves out their moments.", "A real order can be non-collinear, or repeat over a longer distance than any of the few arrangements that are calculated.", "An ordered moment that is measured by neutrons includes the orbital part, and in an antiferromagnet is lowered by zero-point fluctuations of the spins, while a calculated one is the spin within a sphere."], "ground_state": {"method": "r²SCAN+U", "program": "our DFT code", "energy_above_hull_meV_per_atom": 0}, "notes_on_the_results": {"notes": ["By their coarse meshes of k-points, the list's energies can be several meV off.", "Spins are opposed in all of the Cr–Cr pairs at 4.00 Å. The spins form alternating (110) layers, 2.6 Å apart.", "This is the lowest state found from 12 collinear starts. The list's distances and energies, per Cr, are from rougher runs with fewer k-points, on the structure relaxed from parallel spins. With the full k-points, and relaxed only where that promised a gain, this state lies 10.4 meV per Cr below parallel spins. Relaxing this order promised next to no gain, so its structure is the one to which the parallel start relaxed. The list leaves out further states, from −4.7 up.", "The electrons with a U may settle in several states, and this is the lowest that a search found in this cell. A run that starts from free atoms' orbitals, with high parallel spins, ends instead in a metal. That lies 8 meV per atom above the lowest state that a search of the orbitals finds, with both on a starting guess that a learned potential had relaxed and DFT hadn't.", "In our tests on oxides of tetravalent or pentavalent Cr, so narrow a gap in r²SCAN with a U was typically a quarter of HSE06's. So it may be several times too narrow, though the only one that we could set against measurement was too wide."]}}